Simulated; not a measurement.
{"formula": "Ba3CaPt2O9", "space_group": "P-3m1", "property": "magnetic moments under pressure", "method": {"name": "r²SCAN, from cells of slightly less and more volume with the shape and atoms relaxed, at 0 K", "program": "dft", "known_error": "In our tests of r²SCAN on three strongly magnetic metals, the net moment's fall with pressure was within 12% of the measured one in two of them, but three times too small in YFe₂, and in 29 crystals whose d ln m/d ln V was 1 or more, another meta-GGA found no magnetic order in half, and typically differed by a factor of two in the rest."}, "notes": ["The values leave out spin–orbit coupling.", "The remaining notes are on the crystal's structure and ground state.", "Without a U, r²SCAN can turn an insulating oxide or halide with moments into a metal.", "r²SCAN can give a metal moments that are too large, or that the real one lacks, and can choose the wrong order."], "caution": "The crystal's structure or ground state is in some doubt; see the notes after the results.", "values": {"log_moment_slope_with_log_volume": 0.06, "hydrostatic_bulk_modulus_GPa": 133}, "structure": {"cell": {"a": 5.843, "c": 7.184}, "sites": [["Ba", "1a", 0, 0, 0], ["Ba", "2d", "1/3", "2/3", 0.3304], ["Ca", "1b", 0, 0, 0.5], ["Pt", "2d", "1/3", "2/3", 0.8392], ["O", "3e", 0.5, 0, 0], ["O", "6i", 0.1782, 0.8218, 0.6835]], "relaxed_in": "r²SCAN", "starting_structure": "a calculated one from the Alexandria database"}, "ground_state": {"method": "r²SCAN", "program": "dft", "energy_above_hull_meV_per_atom": 31, "magnetic_order": "ferromagnetic"}, "notes_on_the_results": {"notes": ["With 2% less and more volume (steps of 0.02 in ln V), and the shape and atoms relaxed, in the same magnetic order, the pressure changes by +2.80 and −2.53 GPa, which is a bulk modulus of 133 GPa. Each 1% of volume changes a by 0.32% and c by 0.37%.", "The integral of the spin density's size, which is 0.14 μB per atom, changes by −0.13% when squeezed and by +0.13% when stretched, so d ln m/d ln V is 0.06. The net moment doesn't change.", "The remaining notes are on the crystal's structure and ground state.", "Another structure of this formula, one built by analogy with a form of Ba₃CaIr₂O₉, in space group C2/c, lies 27 meV per atom below the crystal.", "The Pt ions lie on a symmetry axis and, by a rough count from the net moment, may have their d level partly filled. Uniform strains that split it led to no clearly lower state, but no run started from a Jahn–Teller distortion that alternates from ion to ion. So r²SCAN could have missed a gap that needs such a distortion, or an order of the orbitals or charges.", "The ground state's Fermi level lies about 0.3 eV below a gap of about 1.2 eV, with 2 holes between them for every 15 atoms.", "The moments vanish in a run with spin–orbit coupling, so the magnetic order that is given may exist only without it."]}, "run_times": {"this_property": ["r²SCAN relaxation in a fixed cell, 5 runs (15 atoms, 525 k-points, spin-polarised): from 22 s (4 steps) to 48 s (5 steps) on 16 vCPUs, summing to 3.2 min."]}}